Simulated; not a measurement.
{"step": "Ti(NH2)Cp2* + H* → Ti(NH2)(Cp)* + CpH*", "abbreviations": {"CpH": "cyclopentadiene, C5H6", "Cp": "cyclopentadienyl, C5H5"}, "face": "TiN(100)", "about": "Part of a network of reactions for the thermal atomic layer deposition of TiN on itself. The slab was cut from the crystal at rev-vdW-DF2's lattice (a = 4.230 Å), and is 6.4 Å thick, with its lowest 50% of atoms held and N and Ti outermost. In rev-vdW-DF2 it had the lowest surface energy of 6 endings with the film's own formula, of 6 low-index faces that aren't polar, each in its smallest cell. In rev-vdW-DF2's tests of this slab with Cl, CO and an adatom, a finer k-mesh than the energies' moved an energy of adsorption by up to 0.03 eV (1.4%), a wider cell (where the site was the same) by 0.010 eV (0.5%), and more held layers by 0.12 eV (6.2%), where the percentages are of those energies' mean size. Its low work function can bring the program's warning of density in the vacuum, but 7.5 Å more vacuum moved the energies of NH₃, NH₂ and Br by under 0.001 eV (0.1% of their binding). Vibrations are taken on a rigid slab, so by the reduced mass the stretch of a bond to one of its N, other than H's, can be a quarter or more too low.", "method": "Plane-wave PAW DFT in our DFT code. rev-vdW-DF2 made the structures and vibrations, from starts that learned potentials proposed, and r²SCAN+rVV10, optB88-vdW and RPBE are single points on those structures. optB88-vdW is close kin to rev-vdW-DF2, so their agreement shows little, and RPBE has no dispersion, so it binds large fragments too weakly. A star marks what is adsorbed. Each fragment is alone in its cell on a clean face, where a film that grows is crowded and rough. Energies are electronic, with no zero-point energy unless they say so. The slab is Ti60N60, with its lowest 60 atoms held, in a cell of 1.34 nm² by 25 Å, with a dipole correction. Its k-mesh is 2×2 shifted for structures and 2×2 shifted for energies, which are extrapolated from a Gaussian smearing of 0.2 eV. Each energy had a search for lower electronic states. rev-vdW-DF2's also tested for a magnet, and the other methods have spin only where it found one. Wavenumbers are with the slab held still, so by the reduced mass the stretch of a bond to one of its atoms is too low, by up to about half where that atom is much the lighter. Reactants and products are each at their lowest found, and apart, from runs that aren't among those timed here. Atoms count as bonded within 1.22 times the sum of their covalent radii plus 0.1 Å, and hollows of different stacking aren't told apart.", "search": "The learned potential PET-MAD began 64 scans, and refined the lowest, which it also tried at 24 other places. Another learned potential climbed from 32 copies of the lowest tops. A second search began from a low pose of Ti(NH2)Cp2* that DFT had relaxed. DFT tried 3 of the lowest paths, and a lower one may exist. Moves between sites and conformers are taken to be faster than the step. One calculator jumped between all these structures, which is the likely cause of any warning on its trajectory's energy.", "known_errors": ["Against 15 barriers of small molecules on Ru, Rh, Ir and NiAl, derived from measurements (three are those of functionals that match molecular beams, one of them RPBE), the mean absolute error was 0.41 eV (46% of the mean size) in rev-vdW-DF2, 0.50 (55%) in r²SCAN+rVV10, 0.35 (39%) in optB88-vdW and 0.16 (18%) in RPBE. On average rev-vdW-DF2 put the 7 from the gas 0.56 eV (77%) too low, the 5 splittings on the surface 0.29 eV (31%) too low and the 3 recombinations 0.28 eV (22%) too high. In rev-vdW-DF2, 29 differences between them of over 0.2 eV (0.87 on average) were 58% off, and 86% had the right sign. So rev-vdW-DF2 missed our pass mark (0.2 eV and 25%, with differences under 50% off and 85% right in sign). RPBE met it. Trends between faces are barely tested. No measured case had a halogen, a precursor or a large ligand, or was on Mo or a silicide.", "In all 26 whole reactions that were checked against tabulated enthalpies (of metal halides, carbonyls and RuO₄), all four methods put the way from the gaseous precursor to the film too far uphill, by a mean 1.6 to 1.9 eV a molecule (47% to 57% of the mean size). Their spread doesn't show this error, and how it's shared among the steps is unknown.", "A random 162 steps were searched again on PET-MAD alone, about three times as hard and from another seed. In rev-vdW-DF2 its top was over 0.1 eV lower (about 14% of a typical barrier) in 24, and that much higher in 11. Only 10 of the lower ones were converged saddles that lead to the products, and those were at most 0.5 eV lower.", "As a test of the program alone, VASP made r²SCAN+rVV10 single points on the same structures for 1099 steps of smaller fragments without spin. Its barriers differed from our DFT code's by a mean 0.004 eV (0.6% of their mean size), and by at most 0.03."], "outcome": "The top is a saddle that was converged on DFT's forces, with a negative curvature along its mode. DFT relaxations from its two sides gave the structures before and after it. Those could stop at 0.05 eV/Å, so either may be a shelf and no true minimum. It's the highest point of a path of several stages, not all of which DFT followed.", "top_above_the_reactants_eV": {"rev-vdW-DF2": 0.99, "r²SCAN+rVV10": 1.18, "optB88-vdW": 1.14, "RPBE": 1.13, "range": "0.19 eV, 17% of their mean size (0.19 eV without RPBE)"}, "reaction_energy_eV": {"rev-vdW-DF2": 0.25, "r²SCAN+rVV10": 0.51, "optB88-vdW": 0.3, "RPBE": -0.11, "range": "0.62 eV, 212% of their mean size (0.26 eV without RPBE)", "signs": "differ, but only by RPBE's"}, "rates": {"about": "By transition-state theory, at kT/h over the highest in free energy of the top and the two sides, with no tunnelling, diffusion or count of equivalent paths. Where two fragments meet, a constant is per site, and is to be multiplied by both coverages. The adsorbate's atoms vibrate harmonically on a rigid slab, with imaginary modes and those under 50 cm⁻¹ raised to that, which understates the entropy of what is loosely bound.", "°C": [200, 300, 400], "forward": {"rev-vdW-DF2_zero_point_change_to_the_top_eV": -0.01, "rev-vdW-DF2_prefactor_over_the_top_at_300_°C_per_s": "2.6e+12", "log10_rate_constant_per_s": {"rev-vdW-DF2": [1.9, 3.8, 5.0], "r²SCAN+rVV10": [-0.1, 2.1, 3.7], "optB88-vdW": [0.3, 2.4, 3.9], "RPBE": [0.4, 2.5, 4.0], "range": [2.0, 1.7, 1.3], "range_without_RPBE": [2.0, 1.7, 1.3]}}, "backward": {"rev-vdW-DF2_zero_point_change_to_the_top_eV": -0.16, "rev-vdW-DF2_prefactor_over_the_top_at_300_°C_per_s": "8.8e+10", "log10_rate_constant_per_s": {"rev-vdW-DF2": [4.8, 5.8, 6.6], "r²SCAN+rVV10": [5.5, 6.5, 7.1], "optB88-vdW": [3.7, 5.0, 5.8], "RPBE": [-0.5, 1.5, 2.9], "range": [6.0, 5.0, 4.2], "range_without_RPBE": [1.8, 1.5, 1.3]}}}, "in_rev-vdW-DF2": {"apart": {"Ti(NH2)Cp2*": "Ti to 1 N and 4 Ti; C to 1 Ti; N to 1 Ti", "H*": "H to 1 Ti", "Ti(NH2)(Cp)*": "Ti to 1 N and 4 Ti; N to 1 Ti", "CpH*": "no bond to the slab"}, "along_the_path": {"before": {"eV_against_the_top_on_the_structures_mesh": -0.5, "parting_Ti1–C6_Å": 2.47, "forming_C8–H25_Å": 2.21, "bonded": "Ti to 1 N and 4 Ti; C to 1 Ti; N to 1 Ti; H to 1 N"}, "top": {"eV_against_the_top_on_the_structures_mesh": 0.0, "parting_Ti1–C6_Å": 2.35, "forming_C8–H25_Å": 1.41, "bonded": "Ti to 1 N and 4 Ti; C to 1 Ti (×2); N to 1 Ti; H to 1 N and 1 Ti"}, "after": {"eV_against_the_top_on_the_structures_mesh": -0.89, "parting_Ti1–C6_Å": 2.43, "forming_C8–H25_Å": 1.12, "bonded": "Ti to 1 N and 4 Ti; C to 1 Ti (×3); N to 1 Ti"}}, "at_the_top": {"bonds_to_the_slab_Å": {"Ti1–N(s)": [2.02], "Ti1–Ti(s)": [2.86, 2.95, 3.13, 3.24], "C6–Ti(s)": [2.45], "C8–Ti(s)": [2.59], "N22–Ti(s)": [2.16], "H25–N(s)": [1.33], "H25–Ti(s)": [1.93]}, "own_bonds_Å": {"C2–C4": 1.4, "Ti1–C6": 2.35, "C4–C6": 1.46, "Ti1–H7": 1.97, "C6–C8": 1.52, "C2–C10": 1.4, "C8–C10": 1.46, "Ti1–C12": 2.4, "Ti1–C14": 2.4, "C12–C14": 1.42, "Ti1–C16": 2.37, "C14–C16": 1.42, "Ti1–C18": 2.35, "C16–C18": 1.42, "Ti1–C20": 2.38, "C12–C20": 1.42, "C18–C20": 1.44, "Ti1–N22": 2.08}, "bader_charge_e": -0.3, "bader_charges_e": {"Ti1": 1.54, "C2": -0.06, "C4": -0.1, "C6": -0.38, "C8": -0.22, "C10": -0.12, "C12": -0.12, "C14": -0.14, "C16": -0.15, "C18": -0.22, "C20": -0.19, "N22": -1.24}, "work_function_eV": {"clean": 3.18, "with_it": 3.04}, "d_band_centre_of_the_bonded_atoms_when_clean_eV": 0.79, "moment_of_the_cell_μB": 0.58, "largest_move_of_a_slab_atom_Å": 0.18, "wavenumbers_cm-1": "1386i 56 88 91 98 120 137 168 179 191 210 224 260 288 299 319 350 373 493 513 559 578 588 598 608 650 689 706 757 761 770 787 802 813 821 845 857 866 875 878 945 971 992 1014 1034 1038 1047 1063 1072 1106 1120 1169 1218 1225 1324 1340 1350 1393 1403 1407 1410 1489 1532 2530 2937 3069 3076 3096 3103 3113 3123 3138 3148 3342 3418", "structure_Å": "Ti1 0.00 0.00 2.07; C2 -2.17 -4.06 2.71; H3 -2.15 -5.13 2.89; C4 -1.03 -3.24 2.61; H5 0.00 -3.57 2.76; C6 -1.42 -1.85 2.37; H7 -1.12 -1.14 3.21; C8 -2.94 -1.89 2.30; H9 -3.52 -1.14 2.85; C10 -3.32 -3.28 2.51; H11 -4.35 -3.63 2.64; C12 0.96 1.22 3.89; H13 0.49 2.14 4.24; C14 0.68 -0.08 4.37; H15 -0.02 -0.34 5.16; C16 1.48 -1.00 3.63; H17 1.51 -2.08 3.76; C18 2.25 -0.25 2.69; H19 3.07 -0.66 2.09; C20 1.93 1.14 2.86; H21 2.42 1.97 2.37; N22 -1.64 1.27 2.17; H23 -1.48 2.22 2.52; H24 -2.50 0.94 2.62; H25 -3.03 -1.17 1.10; Ti(s) 1.28 2.02 -0.12; Ti(s) 2.03 -0.96 -0.11; Ti(s) -1.67 1.29 0.01; Ti(s) -0.88 -1.76 -0.01; N(s) 0.18 0.14 0.06; Ti(s) -3.85 -2.47 -0.06; N(s) -2.76 -0.53 -0.05"}}, "notes": ["Whatever has over nine atoms other than H is in a wider cell than the rest. Each energy is taken against its own cell's clean slab."], "run_times": ["a search for a fragment's poses with the learned potential PET-MAD (144 atoms): 1,125 s on 16 vCPUs (AMD EPYC).", "a search for a step's saddles with the learned potential PET-MAD, 2 runs (145 atoms): 3,418 to 8,717 s each on 16 vCPUs (AMD EPYC, Intel Xeon).", "rev-vdW-DF2 search for a saddle and its ends in our DFT code, with the learned potential PET-MAD choosing the steps, 3 runs (145 atoms): 604 to 15,455 s each on 16 vCPUs (AMD EPYC, Intel Xeon).", "rev-vdW-DF2 relaxation of a slab in our DFT code (120 atoms): 53 s on 16 vCPUs (AMD EPYC).", "rev-vdW-DF2 single point on a slab in our DFT code, with a search for lower electronic states, 3 runs (120 to 145 atoms): 85 to 949 s each on 16 vCPUs (AMD EPYC, Intel Xeon).", "r²SCAN+rVV10 single point on a slab in our DFT code, with a search for lower electronic states, 2 runs (120 to 145 atoms): 297 to 541 s each on 16 vCPUs (AMD EPYC, Intel Xeon).", "optB88-vdW single point on a slab in our DFT code, with a search for lower electronic states, 2 runs (120 to 145 atoms): 63 to 330 s each on 16 vCPUs (AMD EPYC, Intel Xeon).", "RPBE single point on a slab in our DFT code, with a search for lower electronic states, 2 runs (120 to 145 atoms): 45 to 349 s each on 16 vCPUs (AMD EPYC, Intel Xeon).", "searches for saddles and their ends with a learned potential, and not DFT (145 atoms): 43 s on one shared H100.", "rev-vdW-DF2 force constants of an adsorbate by finite differences in our DFT code, 5 runs (145 atoms): 1,099 to 2,319 s each on 16 vCPUs (AMD EPYC, Intel Xeon)."]}